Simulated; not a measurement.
{"formula": "C11H10O4", "space_group": "P-1", "property": "orbital make-up of the electronic states", "method": {"name": "r²SCAN+rVV10, with Löwdin's projections of the states", "program": "our DFT code", "known_error": "In our tests on 61 crystals, our DFT code and VASP agreed within 0.05 eV on a centre and 1 point on a share nine times in ten, but another choice of orbitals often changes a share by 10 to 60% of itself, and typically moves a centre by 0.1 eV, or by 0.3 for an early metal's d and 0.7 for a metal's p."}, "notes": ["Our DFT code projects the states on free atoms' orbitals, made orthogonal by Löwdin's method, and our own script averages over energy, so counts and shares are approximate.", "A shell's centre is the mean energy of the middle 80% of its filled states, over all its element's atoms, and its marks are the means around their 10% and 90% points. Its count includes its share of the bonds, so a formally empty shell has one too.", "What a shell has below the lowest energy that is counted, as in the 2s bands of N, O and F, is left out, so its count can be short.", "Energies are from the valence-band top, and states are counted down to −12 eV. A shell may have gaps between its marks, so its centre is a mean and needn't be a level. Weight in a distant band can pull a mark far out, and the centre too.", "The shares of the highest filled and the lowest empty state are means over any states that are degenerate with them. Those within 0.3 eV can differ, since a flatter band nearby can outweigh that state.", "The rest of the states lies in shells that aren't named, such as most elements' outer s, or in no orbital, as between the atoms.", "The remaining notes are on the crystal's structure and ground state.", "In a crystal of molecules, the gap in r²SCAN+rVV10 was typically 35 to 45% narrower than by G₀W₀ in our tests."], "structure": {"cell": {"a": 4.764, "b": 8.86, "c": 11.639, "alpha": 111.36, "beta": 91.62, "gamma": 95.35}, "sites": [["C", "2i", -0.0072, 0.093, 0.3382], ["C", "2i", 0.0018, 0.27, 0.3571], ["C", "2i", 0.2023, 0.0212, 0.7365], ["C", "2i", 0.2348, 0.685, 0.0337], ["C", "2i", 0.2157, 0.049, 0.4072], ["C", "2i", 0.2237, 0.3247, 0.2856], ["C", "2i", 0.2674, 0.2233, 0.1639], ["C", "2i", 0.3798, 0.4773, 0.3388], ["C", "2i", 0.3852, 0.5645, 0.8449], ["C", "2i", 0.4206, 0.4641, 0.7256], ["C", "2i", 0.4645, 0.2822, 0.102], ["H", "2i", 0.0447, 0.344, 0.4554], ["H", "2i", 0.037, 0.7398, 0.0376], ["H", "2i", 0.2067, 0.7078, 0.6709], ["H", "2i", 0.2012, 0.1488, 0.7506], ["H", "2i", 0.152, 0.103, 0.1204], ["H", "2i", 0.2826, 0.6619, 0.1177], ["H", "2i", 0.3679, -0.0115, 0.7858], ["H", "2i", 0.297, 0.3468, 0.6814], ["H", "2i", 0.3506, 0.5532, 0.4336], ["H", "2i", 0.372, 0.8772, 0.4403], ["O", "2i", 0.2146, 0.5349, 0.9286], ["O", "2i", 0.2139, 0.8927, 0.3867], ["O", "2i", 0.3891, 0.1552, 0.4803], ["O", "2i", 0.4616, 0.792, 0.0163]], "relaxed_in": "r²SCAN+rVV10", "starting_structure": "a measured one from the Crystallography Open Database"}, "values": {"filled_shells": {"C 2p": {"electrons_per_atom": 2.6, "centre_eV": -5.55, "lower_mark_eV": -9.6, "upper_mark_eV": -1.7}, "H 1s": {"electrons_per_atom": 0.6, "centre_eV": -6.2, "lower_mark_eV": -9.7, "upper_mark_eV": -3.3}, "O 2p": {"electrons_per_atom": 4.4, "centre_eV": -5.26, "lower_mark_eV": -9.3, "upper_mark_eV": -2.1}}, "shares_within_0.3_eV_of_the_valence_band_top_percent": {"C 2p": 59, "O 2p": 33, "H 1s": 6, "the rest": 2}, "shares_within_0.3_eV_of_the_conduction_band_bottom_percent": {"C 2p": 74, "O 2p": 20, "H 1s": 1, "the rest": 5}, "shares_of_the_highest_filled_state_percent": {"C 2p": 62, "O 2p": 31, "H 1s": 6, "the rest": 1}, "shares_of_the_lowest_empty_state_percent": {"C 2p": 74, "O 2p": 21, "H 1s": 1, "the rest": 5}}, "ground_state": {"method": "r²SCAN+rVV10", "program": "our DFT code", "energy_above_hull_meV_per_atom": 249, "magnetic_order": "none"}, "notes_on_the_results": {"notes": ["The remaining notes are on the crystal's structure and ground state.", "Its volume ends 6% smaller than in the measured structure from which it began. The calculation leaves out thermal and zero-point expansion."]}, "run_times": {"this_property": ["Our DFT code, r²SCAN+rVV10 single point with density of states (50 atoms, 54 k-points, 420-point k-mesh for the density of states): 88 s on 16 vCPUs (AMD EPYC)."]}}